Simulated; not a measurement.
{"formula": "SrPd2Cu3", "space_group": "P6/mmm", "property": "electric field gradients and quadrupole couplings", "method": {"name": "r²SCAN", "program": "our DFT code", "known_error": "In our tests on 74 crystals, 83 quadrupole couplings of various elements lay typically 10% from the measured ones, and within 25% four times in five, though small ones can be far off."}, "notes": ["The gradients are for atoms at rest. Vzz is the tensor's principal value of largest size. A coupling is the size of eQVzz/h, for the isotope's tabulated quadrupole moment Q (Stone, IAEA, INDC(NDS)-0833, 2021).", "The gradient at Pd is what is left of large parts that cancel. In our repeats of gradients over 0.3 × 10²¹ V/m² that passed our other checks, our DFT code's and VASP's sizes differed by over a quarter at 3 of 36 sites of Pd and 12 of 55 of Pt."], "caution": "Some of these results are doubtful; see the notes after them.", "structure": {"cell": {"a": 5.256, "c": 4.203}, "sites": [["Sr", "1a", 0, 0, 0], ["Pd", "2c", "1/3", "2/3", 0], ["Cu", "3g", 0.5, 0, 0.5]], "relaxed_in": "r²SCAN", "starting_structure": "a calculated one from the Open Quantum Materials Database"}, "values": {"sites": {"Sr": {"Vzz_1e21_V_per_m2": 8.23, "asymmetry": 0.0, "isotope": "87Sr", "quadrupole_coupling_size_MHz": 60.7, "highest_NQR_line_MHz": 10.1}, "Pd": {"Vzz_1e21_V_per_m2": -6.04, "asymmetry": 0.0, "isotope": "105Pd", "quadrupole_coupling_size_MHz": 96.4, "highest_NQR_line_MHz": 28.9}, "Cu": {"Vzz_1e21_V_per_m2": 5.2, "asymmetry": 0.34, "Vzz_axis": "at right angles to c", "isotope": "63Cu", "quadrupole_coupling_size_MHz": 27.6, "highest_NQR_line_MHz": 14.1}}}, "ground_state": {"method": "r²SCAN", "program": "our DFT code", "energy_above_hull_meV_per_atom": 28, "magnetic_order": "none"}, "notes_on_the_results": {"notes": ["By Löwdin's projections, Cu's d orbitals hold 9.77 electrons, and dxy + dx²−y² − (dxz + dyz)/2 − dz² is −0.03, with z along the axis of Vzz. These counts move charge from anions to cations, so they compare only between sites with like neighbours, and to about 0.03 electron. A positive imbalance makes Vzz more positive, but uneven p orbitals, which aren't counted, often outweigh it.", "At Sr and Pd, a coarser mesh of k-points may change the gradient by up to a quarter, or by 0.04 × 10²¹ V/m² where it is small."]}, "run_times": {"this_property": ["Our DFT code, r²SCAN single point with electric field gradients (6 atoms, 5,120 k-points): 12 s on 16 vCPUs (AMD EPYC).", "Our DFT code, r²SCAN single point with electric field gradients (6 atoms, 2,160 k-points): 22 s on 4 vCPUs (AMD EPYC).", "Our DFT code, r²SCAN single point (6 atoms, 1,200 k-points): 18 s on 4 vCPUs (AMD EPYC).", "Together these used 5.9 vCPU-minutes."]}}